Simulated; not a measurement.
{"step": "HF* → F* + H*", "face": "IrSi(011)", "about": "Part of a network of reactions for the thermal atomic layer deposition of IrSi on itself. The slab was cut from the crystal at rev-vdW-DF2's lattice (a = 5.556, b = 3.295, c = 6.265 Å), and is 7.4 Å thick, with its lowest 50% of atoms held and Si outermost. In rev-vdW-DF2 it had the lowest surface energy, by only 1 to 3%, of 38 endings of 9 low-index faces that aren't polar, each in its smallest cell, at chemical potentials midway between those of the film's equilibria with its two neighbouring solids. In rev-vdW-DF2's tests of this slab with Cl, CO and an adatom, a finer k-mesh than the energies' moved an energy of adsorption by up to 0.03 eV (1.6%), and more held layers by 0.07 eV (4.1%), where the percentages are of those energies' mean size.", "method": "Plane-wave PAW DFT in our DFT code. rev-vdW-DF2 made the structures and vibrations, from starts that learned potentials proposed, and r²SCAN+rVV10, optB88-vdW and RPBE are single points on those structures. optB88-vdW is close kin to rev-vdW-DF2, so their agreement shows little, and RPBE has no dispersion, so it binds large fragments too weakly. A star marks what is adsorbed. Each fragment is alone in its cell on a clean face, where a film that grows is crowded and rough. Energies are electronic, with no zero-point energy unless they say so. The slab is Ir48Si48, with its lowest 48 atoms held, in a cell of 1.57 nm² by 22.5 Å, with a dipole correction. Its k-mesh is 2×2 shifted for structures and 2×2 shifted for energies, which are extrapolated from a Gaussian smearing of 0.2 eV. Each energy had a search for lower electronic states. rev-vdW-DF2's also tested for a magnet, and the other methods have spin only where it found one. Wavenumbers are with the slab held still, so by the reduced mass the stretch of a bond to one of its atoms is too low, by up to about half where that atom is much the lighter. Reactants and products are each at their lowest found, and apart, from runs that aren't among those timed here. Free molecules and solids were relaxed in rev-vdW-DF2 too, in cells and meshes of their own, and each method has one cutoff for them and the slab. Atoms count as bonded within 1.22 times the sum of their covalent radii plus 0.1 Å, and hollows of different stacking aren't told apart.", "search": "The learned potential PET-MAD began 18 scans and 40 guesses with the bonds half made, and refined the lowest, which it also tried at 24 other places. Another learned potential climbed from 32 copies of the lowest tops. DFT tried 3 of the lowest paths, and a lower one may exist. Moves between sites and conformers are taken to be faster than the step. One calculator jumped between all these structures, which is the likely cause of any warning on its trajectory's energy.", "known_errors": ["Against 15 barriers of small molecules on Ru, Rh, Ir and NiAl, derived from measurements (three are those of functionals that match molecular beams, one of them RPBE), the mean absolute error was 0.41 eV (46% of the mean size) in rev-vdW-DF2, 0.50 (55%) in r²SCAN+rVV10, 0.35 (39%) in optB88-vdW and 0.16 (18%) in RPBE. On average rev-vdW-DF2 put the 7 from the gas 0.56 eV (77%) too low, the 5 splittings on the surface 0.29 eV (31%) too low and the 3 recombinations 0.28 eV (22%) too high. In rev-vdW-DF2, 29 differences between them of over 0.2 eV (0.87 on average) were 58% off, and 86% had the right sign. So rev-vdW-DF2 missed our pass mark (0.2 eV and 25%, with differences under 50% off and 85% right in sign). RPBE met it. Trends between faces are barely tested. No measured case had a halogen, a precursor or a large ligand, or was on Mo or a silicide.", "A random 162 steps were searched again on PET-MAD alone, about three times as hard and from another seed. In rev-vdW-DF2 its top was over 0.1 eV lower (about 14% of a typical barrier) in 24, and that much higher in 11. Only 10 of the lower ones were converged saddles that lead to the products, and those were at most 0.5 eV lower.", "As a test of the program alone, VASP made r²SCAN+rVV10 single points on the same structures for 1099 steps of smaller fragments without spin. Its barriers differed from our DFT code's by a mean 0.004 eV (0.6% of their mean size), and by at most 0.03."], "outcome": "The top is a saddle that was converged on DFT's forces, with a negative curvature along its mode. DFT relaxations from its two sides gave the structures before and after it. Those could stop at 0.05 eV/Å, so either may be a shelf and no true minimum.", "top_above_the_reactants_eV": {"rev-vdW-DF2": 0.15, "r²SCAN+rVV10": 0.1, "optB88-vdW": 0.22, "RPBE": 0.29, "range": "0.19 eV, 100% of their mean size (0.12 eV without RPBE)"}, "top_above_the_free_molecule_eV": {"rev-vdW-DF2": -0.17, "r²SCAN+rVV10": -0.29, "optB88-vdW": -0.11, "RPBE": 0.16, "range": "0.45 eV, 247% of their mean size (0.18 eV without RPBE)", "signs": "differ, but only by RPBE's"}, "reaction_energy_eV": {"rev-vdW-DF2": -1.66, "r²SCAN+rVV10": -1.96, "optB88-vdW": -1.64, "RPBE": -1.52, "range": "0.44 eV, 26% of their mean size (0.32 eV without RPBE)", "signs": "agree"}, "rates": {"about": "By transition-state theory, at kT/h over the highest in free energy of the top and the two sides, with no tunnelling, diffusion or count of equivalent paths. Where two fragments meet, a constant is per site, and is to be multiplied by both coverages. The adsorbate's atoms vibrate harmonically on a rigid slab, with imaginary modes and those under 50 cm⁻¹ raised to that, which understates the entropy of what is loosely bound.", "°C": [200, 300, 400], "forward": {"rev-vdW-DF2_zero_point_change_to_the_top_eV": -0.07, "rev-vdW-DF2_prefactor_over_the_top_at_300_°C_per_s": "3.1e+11", "log10_rate_constant_per_s": {"rev-vdW-DF2": [10.7, 10.8, 10.9], "r²SCAN+rVV10": [11.3, 11.3, 11.3], "optB88-vdW": [10.0, 10.2, 10.4], "RPBE": [9.2, 9.6, 9.9], "range": [2.1, 1.7, 1.4], "range_without_RPBE": [1.3, 1.1, 0.9]}}, "backward": {"rev-vdW-DF2_zero_point_change_to_the_top_eV": -0.04, "rev-vdW-DF2_prefactor_over_the_top_at_300_°C_per_s": "7.3e+12", "log10_rate_constant_per_s": {"rev-vdW-DF2": [-6.1, -2.8, -0.4], "r²SCAN+rVV10": [-8.6, -4.9, -2.2], "optB88-vdW": [-6.5, -3.1, -0.7], "RPBE": [-6.0, -2.7, -0.4], "range": [2.6, 2.2, 1.8], "range_without_RPBE": [2.5, 2.1, 1.8]}}, "from_the_gas": {"about": "Of an ideal gas that is trapped at every collision, and then either leaves or takes this step, on 15 sites a nm².", "collisions_per_site_and_s_at_10_Pa": [18000.0, 16000.0, 15000.0], "log10_chance_per_collision": {"rev-vdW-DF2": [-0.4, -0.6, -0.8], "r²SCAN+rVV10": [0.0, -0.1, -0.2], "optB88-vdW": [-0.8, -1.1, -1.2], "RPBE": [-3.7, -3.5, -3.3], "range": [3.7, 3.4, 3.1], "range_without_RPBE": [0.8, 1.0, 1.0]}}}, "in_rev-vdW-DF2": {"apart": {"HF*": "no bond to the slab", "F*": "F to 1 Si", "H*": "H to 1 Ir"}, "along_the_path": {"before": {"eV_against_the_top_on_the_structures_mesh": -0.16, "parting_F1–H2_Å": 0.96, "bonded": "no bond to the slab"}, "top": {"eV_against_the_top_on_the_structures_mesh": 0.0, "parting_F1–H2_Å": 1.08, "bonded": "F to 1 Si"}, "after": {"eV_against_the_top_on_the_structures_mesh": -1.88, "parting_F1–H2_Å": 2.93, "bonded": "F to 1 Si; H to 1 Ir"}}, "at_the_top": {"bonds_to_the_slab_Å": {"F1–Si(s)": [2.04]}, "own_bonds_Å": {"F1–H2": 1.08}, "bader_charge_e": -0.22, "bader_charges_e": {"F1": -0.75, "H2": 0.52}, "work_function_eV": {"clean": 4.95, "with_it": 5.0}, "largest_move_of_a_slab_atom_Å": 0.07, "wavenumbers_cm-1": "348i 109 160 655 717 1600", "structure_Å": "F1 0.00 0.00 1.86; H2 -0.86 -0.12 1.22; Si(s) 0.89 -0.03 0.03"}}, "notes": ["No barrier was sought between the gas and its adsorbed state."], "run_times": ["a search for a fragment's poses with the learned potential PET-MAD (98 atoms): 310 s on 16 vCPUs (Intel Xeon).", "a search for a step's saddles with the learned potential PET-MAD (98 atoms): 707 s on 16 vCPUs (AMD EPYC).", "rev-vdW-DF2 search for a saddle and its ends in our DFT code, with the learned potential PET-MAD choosing the steps, 2 runs (98 atoms): 1,024 to 1,550 s each on 16 vCPUs (Intel Xeon).", "rev-vdW-DF2 relaxation of a slab in our DFT code (96 atoms): 55 s on 16 vCPUs (AMD EPYC).", "rev-vdW-DF2 single point on a slab in our DFT code, with a search for lower electronic states, 3 runs (96 to 98 atoms): 24 to 341 s each on 16 vCPUs (AMD EPYC).", "r²SCAN+rVV10 single point on a slab in our DFT code, with a search for lower electronic states, 2 runs (96 to 98 atoms): 126 to 142 s each on 16 vCPUs (AMD EPYC).", "optB88-vdW single point on a slab in our DFT code, with a search for lower electronic states, 2 runs (96 to 98 atoms): 24 to 77 s each on 16 vCPUs (AMD EPYC).", "RPBE single point on a slab in our DFT code, with a search for lower electronic states, 2 runs (96 to 98 atoms): 22 to 42 s each on 16 vCPUs (AMD EPYC, Intel Xeon).", "searches for saddles and their ends with a learned potential, and not DFT (98 atoms): 44 s on one shared H100.", "rev-vdW-DF2 force constants of an adsorbate by finite differences in our DFT code (98 atoms): 253 s on 16 vCPUs (AMD EPYC)."]}